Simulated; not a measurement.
{"formula": "Na3BaSr2Bi3", "space_group": "Amm2", "property": "refractive index and optical absorption", "method": {"name": "r²SCAN with spin–orbit coupling, by independent particles, with the shift that would give HSE06's gap without the coupling, and without excitons, local fields or phonons", "program": "dft", "known_error": "In our tests it missed 15 measured gaps of compounds of Tl, Pb or Bi by 0.4 eV on average, mostly too low, and eight refractive indices were 4% too high."}, "notes": ["Each transition is smeared by 0.1 eV, which limits how well an onset is placed.", "The remaining notes are on the crystal's structure and ground state.", "The ground state's two gaps alone don't show whether spin–orbit coupling has inverted the bands.", "Without spin–orbit coupling, the gap in r²SCAN+rVV10 of a compound of Pb, Bi or Po can be far wider than the real one, as it is in PbTe and Bi₂Te₃.", "With spin–orbit coupling a gap in r²SCAN+rVV10 is usually too narrow, unless the bands are inverted, so it needn't be nearer the real one than the gap without."], "caution": "Some of these results are doubtful; see the notes after them.", "values": {"refractive_index_at_long_wavelengths": 3.32, "electronic_permittivity": 11.0, "refractive_index_at_589_nm": 3.69, "refractive_index_at_589_nm_by_polarisation": {"along a": 3.44, "along b": 3.8, "along c": 3.83}, "birefringence_at_long_wavelengths": 0.037, "birefringence_at_589_nm": 0.398, "abbe_number": null, "onset_of_direct_absorption_at_1_per_μm_eV": 0.67, "onset_above_band_gap_eV": 0.22, "onset_of_direct_absorption_at_10_per_μm_eV": 1.56, "direct_absorption_at_589_nm_per_μm": 28, "efficiency_of_an_ideal_solar_cell_0.5_μm_thick_by_direct_absorption_percent": 11.1}, "structure": {"cell": {"a": 4.996, "b": 14.738, "c": 8.337}, "sites": [["Na", "2a", 0, 0, 0], ["Na", "4d", 0, 0.1205, 0.3601], ["Ba", "2b", 0.5, 0, 0.6648], ["Sr", "4e", 0.5, 0.2086, 0.0348], ["Bi", "2b", 0.5, 0, 0.2338], ["Bi", "4d", 0, 0.1712, 0.7437]], "relaxed_in": "r²SCAN+rVV10", "starting_structure": "a calculated one from the Open Quantum Materials Database"}, "ground_state": {"method": "r²SCAN+rVV10", "program": "dft", "energy_above_hull_meV_per_atom": 1, "magnetic_order": "none"}, "notes_on_the_results": {"notes": ["Every transition is moved down by 0.06 eV, which without the coupling would make the least direct gap 0.89 eV, as in HSE06. The coupling narrows r²SCAN's least direct gap by 0.44 eV, to 0.51 eV, which the shift makes 0.45 eV. It narrows r²SCAN's band gap by 0.44 eV, and the same change turns the 0.89 eV in HSE06 into 0.45 eV.", "Some polarisation reaches 1 per μm at 0.62 eV, and at 0.74 eV all of them do, a spread of 0.12 eV. By axis, it is first reached at 0.62 eV along a, 0.74 eV along b and 0.71 eV along c.", "Up to 7 eV, the mean ε₂, smoothed by 0.1 eV, has a peak of 14 at 2.6 eV.", "Light of 589 nm lies above the direct gap, so the index there is the real part of a complex one, which we haven't tested and which can change fast with the wavelength. The mean index doesn't rise from 656 nm to 486, where it is 3.88 and 3.44, so it has no Abbe number.", "Sunlight (AM1.5G) offers 66.8 mA/cm² above the band gap of 0.45 eV, of which a film 500 nm thick on a mirror, with no reflection at its front, absorbs 60.4. With only the radiative loss of a perfect absorber with that gap, a film's efficiency would be 11.1%.", "Without the coupling, by the same functional and shift, absorption would reach 1 per μm at 1.07 eV, which is 0.18 eV above its band gap of 0.89 eV; the spread between polarisations would be 0.15 eV; at 589 nm the absorption would be 22 per μm and the index 4.16; a film's efficiency would be 25.6%.", "The coupling could be strong enough here to have inverted the bands, which this crystal's symmetry wouldn't show. If it has, this isn't an ordinary insulator's spectrum."]}, "run_times": {"this_property": ["r²SCAN single point, 2 runs (9 atoms): 13 s (32 k-points) and 27 s (120 k-points) on 4 vCPUs (Intel Xeon).", "r²SCAN single point with band energies (9 atoms, 80 k-points, bands at 96 k-points): 14 s on 16 vCPUs (Intel Xeon).", "r²SCAN single point with band energies (9 atoms, 80 k-points, bands at 4 k-points): 19 s on 4 vCPUs (Intel Xeon).", "HSE06 single point with band energies (9 atoms, 48 k-points, bands at 2 k-points): 16 s on 16 vCPUs (AMD EPYC).", "r²SCAN+SOC single point with band energies (9 atoms, 48 k-points, with a search for the band edges over many further k-points): 41 s on 16 vCPUs (Intel Xeon).", "r²SCAN+SOC ground state and band symmetries (9 atoms, 96 k-points): 34 s on 16 vCPUs (AMD EPYC).", "r²SCAN+SOC single point with independent-particle optics (9 atoms, 105 k-points, 2,835-point k-mesh for the optics, 238 bands): 12 min on 16 vCPUs (Intel Xeon).", "r²SCAN single point with independent-particle optics (9 atoms, 105 k-points, 2,835-point k-mesh for the optics, 119 bands): 2.8 min on 16 vCPUs (Intel Xeon).", "r²SCAN single point with independent-particle optics (9 atoms, 120 k-points, 60-point k-mesh for the optics, 119 bands, k·p interpolation between the k-points): 1.8 min on 4 vCPUs (Intel Xeon).", "Together these used 4.5 vCPU-hours."]}}